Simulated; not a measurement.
{"series": "A molecule breaks one of a surface atom's bonds (the etchant: HI; the proton's relay: none; the atom's end groups: I; the atom's bonds to the solid: 3; the kind of bond: one to the solid)", "what_changes": "the surface and its site, and where an atom has unlike bonds the one that breaks", "about": "These values are gathered from the members' own records, and the series may have further members that aren't given here. A pair of members is compared in the methods that have both. The methods disagree on it if two put it in opposite orders, each by more than any stated margin, and it's otherwise too close to tell if one is within that margin. Signs are counted likewise. A percentage is null where the mean size is within the margin. Agreement between methods doesn't show that they're right.", "quantities": [{"quantity": "the barrier from the lowest earlier minimum on the surface to the saddle, in eV", "methods_and_checks": [{"for": ["Ge(100)-(2×1), with one H on each dimer atom; site 1; (*Ge)₂(*GeH)GeI; bond to *Ge (a back bond)", "Ge(100)-(2×1), with one I on each dimer atom; site 1; (*Ge)₂(*GeI)GeI; bond to *GeI (a dimer bond)", "Ge(110), with one H on each top Ge atom; site 1; (*Ge)(*GeH)₂GeI; bond to *Ge (a back bond)", "Si(100)-(2×1), with one H on each dimer atom; site 1; (*Si)₂(*SiH)SiI; bond to *Si (a back bond)", "Si(100)-(2×1), with one I on each dimer atom; site 1; (*Si)₂(*SiI)SiI; bond to *Si (a back bond)", "Si(110), with one H on each top Si atom; site 1; (*Si)(*SiH)₂SiI; bond to *Si (a back bond)", "Si(110), with one H on each top Si atom; site 1; (*Si)(*SiH)₂SiI; bond to *SiH (a chain bond)", "Si(111), with one H on each top Si atom; site 1; (*Si)₃SiI; bond to *Si (a back bond)"], "about": "Plane-wave PAW DFT on slabs in VASP 6.6.1, with no zero-point terms. A learned potential proposed the structures, r²SCAN+rVV10 converged them, and any other method is a single point on those. Where 17 saddles from the same search were set against experiments, mostly for small molecules on silicon and metals, r²SCAN+rVV10's energy from the gas was off by 0.38 eV on average (70% of their mean size), and too low in 16. Against seven measured activation energies of eliminations from silanes, halodisilanes and germanes in the gas, r²SCAN+rVV10 with zero-point terms was off by 0.18 eV on average (8%), and missed our mark on the changes between like reactions (0.28 eV off, or about 100% of their mean size). On those molecules ωB97M-V (7%) and CCSD(T) (5%) met our marks. The highest step of one atom's removal didn't predict the measured activation energies of eight whole etches of Si and SiO₂, and missed our mark. Three of those, all by halogens or their atoms, had a stage for which no path to a stable product was found, and the other five were off by 0.8 eV on average (about 80%). These checks, and any counts of repeated searches, are from calculations in our DFT code, another code. The quickest 26 of 28 steps that were searched afresh in both codes had the same sort of outcome, though in one a search found only a part of the path. Their r²SCAN+rVV10 barriers and other energies differed by a mean 0.018 eV (under 2%), and by at most 0.05 eV but for two reaction energies (0.13 and 0.28 eV), whose searches probably found different products. The other 2 weren't compared. RPBE has no dispersion term, so can put a state that dispersion binds, as it does a large adsorbed molecule, far too high. The methods' agreement is therefore also counted without it. A value “on a cluster” is a hybrid's on the slab, corrected to the named method on a cluster that is cut from it, and so isn't independent of that hybrid's."}, {"for": ["Ge(100)-(2×1), with one H on each dimer atom; site 1; (*Ge)₂(*GeH)GeI; bond to *GeH (a dimer bond)", "Ge(100)-(2×1), with one I on each dimer atom; site 1; (*Ge)₂(*GeI)GeI; bond to *Ge (a back bond)", "Ge(110), with one H on each top Ge atom; site 1; (*Ge)(*GeH)₂GeI; bond to *GeH (a chain bond)", "Si(100)-(2×1), with one H on each dimer atom; site 1; (*Si)₂(*SiH)SiI; bond to *SiH (a dimer bond)"], "about": "Plane-wave PAW DFT on slabs in VASP 6.6.1, with no zero-point terms. A learned potential proposed the structures, r²SCAN+rVV10 converged them, and any other method is a single point on those. Where 17 saddles from the same search were set against experiments, mostly for small molecules on silicon and metals, r²SCAN+rVV10's energy from the gas was off by 0.38 eV on average (70% of their mean size), and too low in 16. Against seven measured activation energies of eliminations from silanes, halodisilanes and germanes in the gas, r²SCAN+rVV10 with zero-point terms was off by 0.18 eV on average (8%), and missed our mark on the changes between like reactions (0.28 eV off, or about 100% of their mean size). On those molecules ωB97M-V (7%) and CCSD(T) (5%) met our marks. The highest step of one atom's removal didn't predict the measured activation energies of eight whole etches of Si and SiO₂, and missed our mark. Three of those, all by halogens or their atoms, had a stage for which no path to a stable product was found, and the other five were off by 0.8 eV on average (about 80%). These checks, and any counts of repeated searches, are from calculations in our DFT code, another code. The quickest 26 of 28 steps that were searched afresh in both codes had the same sort of outcome, though in one a search found only a part of the path. Their r²SCAN+rVV10 barriers and other energies differed by a mean 0.018 eV (under 2%), and by at most 0.05 eV but for two reaction energies (0.13 and 0.28 eV), whose searches probably found different products. The other 2 weren't compared. RPBE has no dispersion term, so can put a state that dispersion binds, as it does a large adsorbed molecule, far too high. The methods' agreement is therefore also counted without it."}], "members": [{"member": "Ge(100)-(2×1), with one H on each dimer atom; site 1; (*Ge)₂(*GeH)GeI; bond to *Ge (a back bond)", "r²SCAN+rVV10": 1.17, "HSE06-D3(BJ)": 1.23, "rev-vdW-DF2": 1.07, "RPBE": 1.58, "ωB97M-V on a cluster": 1.33}, {"member": "Ge(100)-(2×1), with one H on each dimer atom; site 1; (*Ge)₂(*GeH)GeI; bond to *GeH (a dimer bond)", "note": "No path was found."}, {"member": "Ge(100)-(2×1), with one I on each dimer atom; site 1; (*Ge)₂(*GeI)GeI; bond to *Ge (a back bond)", "note": "Its own record lists a doubt. The path's start lies 1.35 eV above the adsorbed complex. No path up to it was converged, so a higher saddle may lie there. Its highest saddle adds the acid across the bond the other way round, and the H and the halogen then change places. ", "r²SCAN+rVV10": 2.16, "HSE06-D3(BJ)": 1.99, "rev-vdW-DF2": 1.8, "RPBE": 2.7}, {"member": "Ge(100)-(2×1), with one I on each dimer atom; site 1; (*Ge)₂(*GeI)GeI; bond to *GeI (a dimer bond)", "r²SCAN+rVV10": 2.39, "HSE06-D3(BJ)": 2.32, "rev-vdW-DF2": 1.95, "RPBE": 2.93, "ωB97M-V on a cluster": 2.67}, {"member": "Ge(110), with one H on each top Ge atom; site 1; (*Ge)(*GeH)₂GeI; bond to *Ge (a back bond)", "note": "Its own record lists a doubt.", "r²SCAN+rVV10": 1.95, "HSE06-D3(BJ)": 1.92, "rev-vdW-DF2": 1.65, "RPBE": 1.96, "ωB97M-V on a cluster": 2.21}, {"member": "Ge(110), with one H on each top Ge atom; site 1; (*Ge)(*GeH)₂GeI; bond to *GeH (a chain bond)", "note": "No path was found."}, {"member": "Si(100)-(2×1), with one H on each dimer atom; site 1; (*Si)₂(*SiH)SiI; bond to *Si (a back bond)", "note": "Its own record lists a doubt. ", "r²SCAN+rVV10": 1.23, "HSE06-D3(BJ)": 1.23, "rev-vdW-DF2": 1.11, "RPBE": 1.69, "ωB97M-V on a cluster": 1.28}, {"member": "Si(100)-(2×1), with one H on each dimer atom; site 1; (*Si)₂(*SiH)SiI; bond to *SiH (a dimer bond)", "note": "No path was found."}, {"member": "Si(100)-(2×1), with one I on each dimer atom; site 1; (*Si)₂(*SiI)SiI; bond to *Si (a back bond)", "note": "Its own record lists a doubt. Its layer is crowded, and the value includes that strain or its relief.", "r²SCAN+rVV10": 3.03, "HSE06-D3(BJ)": 2.8, "rev-vdW-DF2": 2.62, "RPBE": 3.57, "ωB97M-V on a cluster": 3.04}, {"member": "Si(110), with one H on each top Si atom; site 1; (*Si)(*SiH)₂SiI; bond to *Si (a back bond)", "r²SCAN+rVV10": 2.52, "CCSD(T) on a cluster": 2.77, "HSE06-D3(BJ)": 2.51, "rev-vdW-DF2": 2.27, "RPBE": 2.6, "ωB97M-V on a cluster": 2.86}, {"member": "Si(110), with one H on each top Si atom; site 1; (*Si)(*SiH)₂SiI; bond to *SiH (a chain bond)", "note": "The path rises with no saddle."}, {"member": "Si(111), with one H on each top Si atom; site 1; (*Si)₃SiI; bond to *Si (a back bond)", "r²SCAN+rVV10": 2.12, "CCSD(T) on a cluster": 2.29, "HSE06-D3(BJ)": 2.17, "rev-vdW-DF2": 1.97, "RPBE": 2.33, "ωB97M-V on a cluster": 2.13}], "agreement": {"margin": 0.03, "all methods but RPBE and ωB97M-V on a cluster and CCSD(T) on a cluster": {"on_each_member's_sign": {"agree": 8, "disagree": 0}, "on_each_pair's_order": {"agree": 25, "disagree": 1, "too_close_to_tell": 2}}, "all methods": {"on_each_member's_sign": {"agree": 8, "disagree": 0}, "on_each_pair's_order": {"agree": 22, "disagree": 5, "too_close_to_tell": 1}}, "HSE06-D3(BJ) against r²SCAN+rVV10": {"on_each_member's_sign": {"agree": 8, "disagree": 0}, "on_each_pair's_order": {"agree": 26, "disagree": 1, "too_close_to_tell": 1}, "mean_difference": -0.05, "mean_absolute_difference_as_percent_of_the_mean_size": 3.7, "mean_absolute_difference_in_changes_between_members_as_percent_of_their_mean_size": 16.1}, "rev-vdW-DF2 against r²SCAN+rVV10": {"on_each_member's_sign": {"agree": 8, "disagree": 0}, "on_each_pair's_order": {"agree": 26, "disagree": 1, "too_close_to_tell": 1}, "mean_difference": -0.266, "mean_absolute_difference_as_percent_of_the_mean_size": 12.9, "mean_absolute_difference_in_changes_between_members_as_percent_of_their_mean_size": 21.7}, "RPBE against r²SCAN+rVV10": {"on_each_member's_sign": {"agree": 8, "disagree": 0}, "on_each_pair's_order": {"agree": 26, "disagree": 2}, "mean_difference": 0.349, "mean_absolute_difference_as_percent_of_the_mean_size": 16.8, "mean_absolute_difference_in_changes_between_members_as_percent_of_their_mean_size": 33.8}, "ωB97M-V on a cluster against r²SCAN+rVV10": {"on_each_member's_sign": {"agree": 7, "disagree": 0}, "on_each_pair's_order": {"agree": 19, "disagree": 2}, "mean_difference": 0.159, "mean_absolute_difference_as_percent_of_the_mean_size": 7.7, "mean_absolute_difference_in_changes_between_members_as_percent_of_their_mean_size": 20.2}, "CCSD(T) on a cluster against r²SCAN+rVV10": {"on_each_member's_sign": {"agree": 2, "disagree": 0}, "on_each_pair's_order": {"agree": 1, "disagree": 0}, "mean_difference": 0.21, "mean_absolute_difference_as_percent_of_the_mean_size": 9.1, "mean_absolute_difference_in_changes_between_members_as_percent_of_their_mean_size": 20.0}}}, {"quantity": "the largest rise on the whole way from the reactants to the products, any desorption included, in eV", "methods_and_checks": [{"for": ["Ge(100)-(2×1), with one H on each dimer atom; site 1; (*Ge)₂(*GeH)GeI; bond to *Ge (a back bond)", "Ge(100)-(2×1), with one I on each dimer atom; site 1; (*Ge)₂(*GeI)GeI; bond to *GeI (a dimer bond)", "Ge(110), with one H on each top Ge atom; site 1; (*Ge)(*GeH)₂GeI; bond to *Ge (a back bond)", "Si(100)-(2×1), with one H on each dimer atom; site 1; (*Si)₂(*SiH)SiI; bond to *Si (a back bond)", "Si(100)-(2×1), with one I on each dimer atom; site 1; (*Si)₂(*SiI)SiI; bond to *Si (a back bond)", "Si(110), with one H on each top Si atom; site 1; (*Si)(*SiH)₂SiI; bond to *Si (a back bond)", "Si(110), with one H on each top Si atom; site 1; (*Si)(*SiH)₂SiI; bond to *SiH (a chain bond)", "Si(111), with one H on each top Si atom; site 1; (*Si)₃SiI; bond to *Si (a back bond)"], "about": "Plane-wave PAW DFT on slabs in VASP 6.6.1, with no zero-point terms. A learned potential proposed the structures, r²SCAN+rVV10 converged them, and any other method is a single point on those. Where 17 saddles from the same search were set against experiments, mostly for small molecules on silicon and metals, r²SCAN+rVV10's energy from the gas was off by 0.38 eV on average (70% of their mean size), and too low in 16. Against seven measured activation energies of eliminations from silanes, halodisilanes and germanes in the gas, r²SCAN+rVV10 with zero-point terms was off by 0.18 eV on average (8%), and missed our mark on the changes between like reactions (0.28 eV off, or about 100% of their mean size). On those molecules ωB97M-V (7%) and CCSD(T) (5%) met our marks. The highest step of one atom's removal didn't predict the measured activation energies of eight whole etches of Si and SiO₂, and missed our mark. Three of those, all by halogens or their atoms, had a stage for which no path to a stable product was found, and the other five were off by 0.8 eV on average (about 80%). These checks, and any counts of repeated searches, are from calculations in our DFT code, another code. The quickest 26 of 28 steps that were searched afresh in both codes had the same sort of outcome, though in one a search found only a part of the path. Their r²SCAN+rVV10 barriers and other energies differed by a mean 0.018 eV (under 2%), and by at most 0.05 eV but for two reaction energies (0.13 and 0.28 eV), whose searches probably found different products. The other 2 weren't compared. RPBE has no dispersion term, so can put a state that dispersion binds, as it does a large adsorbed molecule, far too high. The methods' agreement is therefore also counted without it. A value “on a cluster” is a hybrid's on the slab, corrected to the named method on a cluster that is cut from it, and so isn't independent of that hybrid's."}, {"for": ["Ge(100)-(2×1), with one H on each dimer atom; site 1; (*Ge)₂(*GeH)GeI; bond to *GeH (a dimer bond)", "Ge(100)-(2×1), with one I on each dimer atom; site 1; (*Ge)₂(*GeI)GeI; bond to *Ge (a back bond)", "Ge(110), with one H on each top Ge atom; site 1; (*Ge)(*GeH)₂GeI; bond to *GeH (a chain bond)", "Si(100)-(2×1), with one H on each dimer atom; site 1; (*Si)₂(*SiH)SiI; bond to *SiH (a dimer bond)"], "about": "Plane-wave PAW DFT on slabs in VASP 6.6.1, with no zero-point terms. A learned potential proposed the structures, r²SCAN+rVV10 converged them, and any other method is a single point on those. Where 17 saddles from the same search were set against experiments, mostly for small molecules on silicon and metals, r²SCAN+rVV10's energy from the gas was off by 0.38 eV on average (70% of their mean size), and too low in 16. Against seven measured activation energies of eliminations from silanes, halodisilanes and germanes in the gas, r²SCAN+rVV10 with zero-point terms was off by 0.18 eV on average (8%), and missed our mark on the changes between like reactions (0.28 eV off, or about 100% of their mean size). On those molecules ωB97M-V (7%) and CCSD(T) (5%) met our marks. The highest step of one atom's removal didn't predict the measured activation energies of eight whole etches of Si and SiO₂, and missed our mark. Three of those, all by halogens or their atoms, had a stage for which no path to a stable product was found, and the other five were off by 0.8 eV on average (about 80%). These checks, and any counts of repeated searches, are from calculations in our DFT code, another code. The quickest 26 of 28 steps that were searched afresh in both codes had the same sort of outcome, though in one a search found only a part of the path. Their r²SCAN+rVV10 barriers and other energies differed by a mean 0.018 eV (under 2%), and by at most 0.05 eV but for two reaction energies (0.13 and 0.28 eV), whose searches probably found different products. The other 2 weren't compared. RPBE has no dispersion term, so can put a state that dispersion binds, as it does a large adsorbed molecule, far too high. The methods' agreement is therefore also counted without it."}], "members": [{"member": "Ge(100)-(2×1), with one H on each dimer atom; site 1; (*Ge)₂(*GeH)GeI; bond to *Ge (a back bond)", "r²SCAN+rVV10": 1.17, "HSE06-D3(BJ)": 1.23, "rev-vdW-DF2": 1.07, "RPBE": 1.58, "ωB97M-V on a cluster": 1.33}, {"member": "Ge(100)-(2×1), with one H on each dimer atom; site 1; (*Ge)₂(*GeH)GeI; bond to *GeH (a dimer bond)", "note": "No path was found."}, {"member": "Ge(100)-(2×1), with one I on each dimer atom; site 1; (*Ge)₂(*GeI)GeI; bond to *Ge (a back bond)", "note": "Its own record lists a doubt. Its highest saddle adds the acid across the bond the other way round, and the H and the halogen then change places. ", "r²SCAN+rVV10": 2.16, "HSE06-D3(BJ)": 1.99, "rev-vdW-DF2": 1.8, "RPBE": 2.81}, {"member": "Ge(100)-(2×1), with one I on each dimer atom; site 1; (*Ge)₂(*GeI)GeI; bond to *GeI (a dimer bond)", "r²SCAN+rVV10": 2.39, "HSE06-D3(BJ)": 2.32, "rev-vdW-DF2": 1.95, "RPBE": 2.97, "ωB97M-V on a cluster": 2.67}, {"member": "Ge(110), with one H on each top Ge atom; site 1; (*Ge)(*GeH)₂GeI; bond to *Ge (a back bond)", "note": "Its own record lists a doubt.", "r²SCAN+rVV10": 1.95, "HSE06-D3(BJ)": 1.92, "rev-vdW-DF2": 1.65, "RPBE": 2.02, "ωB97M-V on a cluster": 2.21}, {"member": "Ge(110), with one H on each top Ge atom; site 1; (*Ge)(*GeH)₂GeI; bond to *GeH (a chain bond)", "note": "No path was found."}, {"member": "Si(100)-(2×1), with one H on each dimer atom; site 1; (*Si)₂(*SiH)SiI; bond to *Si (a back bond)", "note": "Its own record lists a doubt. ", "r²SCAN+rVV10": 1.23, "HSE06-D3(BJ)": 1.23, "rev-vdW-DF2": 1.11, "RPBE": 1.72, "ωB97M-V on a cluster": 1.28}, {"member": "Si(100)-(2×1), with one H on each dimer atom; site 1; (*Si)₂(*SiH)SiI; bond to *SiH (a dimer bond)", "note": "No path was found."}, {"member": "Si(100)-(2×1), with one I on each dimer atom; site 1; (*Si)₂(*SiI)SiI; bond to *Si (a back bond)", "note": "Its own record lists a doubt. Its layer is crowded, and the value includes that strain or its relief.", "r²SCAN+rVV10": 3.03, "HSE06-D3(BJ)": 2.8, "rev-vdW-DF2": 2.62, "RPBE": 3.6, "ωB97M-V on a cluster": 3.04}, {"member": "Si(110), with one H on each top Si atom; site 1; (*Si)(*SiH)₂SiI; bond to *Si (a back bond)", "r²SCAN+rVV10": 2.52, "CCSD(T) on a cluster": 2.77, "HSE06-D3(BJ)": 2.51, "rev-vdW-DF2": 2.27, "RPBE": 2.68, "ωB97M-V on a cluster": 2.86}, {"member": "Si(110), with one H on each top Si atom; site 1; (*Si)(*SiH)₂SiI; bond to *SiH (a chain bond)", "note": "No saddle was found.", "r²SCAN+rVV10": 1.92, "CCSD(T) on a cluster": 2.06, "HSE06-D3(BJ)": 1.93, "rev-vdW-DF2": 1.8, "RPBE": 2.21, "ωB97M-V on a cluster": 1.96}, {"member": "Si(111), with one H on each top Si atom; site 1; (*Si)₃SiI; bond to *Si (a back bond)", "r²SCAN+rVV10": 2.12, "CCSD(T) on a cluster": 2.29, "HSE06-D3(BJ)": 2.17, "rev-vdW-DF2": 1.97, "RPBE": 2.39, "ωB97M-V on a cluster": 2.13}], "agreement": {"margin": 0.03, "all methods but RPBE and ωB97M-V on a cluster and CCSD(T) on a cluster": {"on_each_member's_sign": {"agree": 9, "disagree": 0}, "on_each_pair's_order": {"agree": 31, "disagree": 1, "too_close_to_tell": 4}}, "all methods": {"on_each_member's_sign": {"agree": 9, "disagree": 0}, "on_each_pair's_order": {"agree": 28, "disagree": 6, "too_close_to_tell": 2}}, "HSE06-D3(BJ) against r²SCAN+rVV10": {"on_each_member's_sign": {"agree": 9, "disagree": 0}, "on_each_pair's_order": {"agree": 33, "disagree": 1, "too_close_to_tell": 2}, "mean_difference": -0.0433, "mean_absolute_difference_as_percent_of_the_mean_size": 3.4, "mean_absolute_difference_in_changes_between_members_as_percent_of_their_mean_size": 16.1}, "rev-vdW-DF2 against r²SCAN+rVV10": {"on_each_member's_sign": {"agree": 9, "disagree": 0}, "on_each_pair's_order": {"agree": 32, "disagree": 1, "too_close_to_tell": 3}, "mean_difference": -0.25, "mean_absolute_difference_as_percent_of_the_mean_size": 12.2, "mean_absolute_difference_in_changes_between_members_as_percent_of_their_mean_size": 23.0}, "RPBE against r²SCAN+rVV10": {"on_each_member's_sign": {"agree": 9, "disagree": 0}, "on_each_pair's_order": {"agree": 33, "disagree": 2, "too_close_to_tell": 1}, "mean_difference": 0.388, "mean_absolute_difference_as_percent_of_the_mean_size": 18.9, "mean_absolute_difference_in_changes_between_members_as_percent_of_their_mean_size": 35.2}, "ωB97M-V on a cluster against r²SCAN+rVV10": {"on_each_member's_sign": {"agree": 8, "disagree": 0}, "on_each_pair's_order": {"agree": 25, "disagree": 2, "too_close_to_tell": 1}, "mean_difference": 0.144, "mean_absolute_difference_as_percent_of_the_mean_size": 7.0, "mean_absolute_difference_in_changes_between_members_as_percent_of_their_mean_size": 21.0}, "CCSD(T) on a cluster against r²SCAN+rVV10": {"on_each_member's_sign": {"agree": 3, "disagree": 0}, "on_each_pair's_order": {"agree": 3, "disagree": 0}, "mean_difference": 0.187, "mean_absolute_difference_as_percent_of_the_mean_size": 8.5, "mean_absolute_difference_in_changes_between_members_as_percent_of_their_mean_size": 18.3}}}, {"quantity": "the saddle's energy from the gas, in eV", "methods_and_checks": [{"for": ["Ge(100)-(2×1), with one H on each dimer atom; site 1; (*Ge)₂(*GeH)GeI; bond to *Ge (a back bond)", "Ge(100)-(2×1), with one I on each dimer atom; site 1; (*Ge)₂(*GeI)GeI; bond to *GeI (a dimer bond)", "Ge(110), with one H on each top Ge atom; site 1; (*Ge)(*GeH)₂GeI; bond to *Ge (a back bond)", "Si(100)-(2×1), with one H on each dimer atom; site 1; (*Si)₂(*SiH)SiI; bond to *Si (a back bond)", "Si(100)-(2×1), with one I on each dimer atom; site 1; (*Si)₂(*SiI)SiI; bond to *Si (a back bond)", "Si(110), with one H on each top Si atom; site 1; (*Si)(*SiH)₂SiI; bond to *Si (a back bond)", "Si(110), with one H on each top Si atom; site 1; (*Si)(*SiH)₂SiI; bond to *SiH (a chain bond)", "Si(111), with one H on each top Si atom; site 1; (*Si)₃SiI; bond to *Si (a back bond)"], "about": "Plane-wave PAW DFT on slabs in VASP 6.6.1, with no zero-point terms. A learned potential proposed the structures, r²SCAN+rVV10 converged them, and any other method is a single point on those. Where 17 saddles from the same search were set against experiments, mostly for small molecules on silicon and metals, r²SCAN+rVV10's energy from the gas was off by 0.38 eV on average (70% of their mean size), and too low in 16. Against seven measured activation energies of eliminations from silanes, halodisilanes and germanes in the gas, r²SCAN+rVV10 with zero-point terms was off by 0.18 eV on average (8%), and missed our mark on the changes between like reactions (0.28 eV off, or about 100% of their mean size). On those molecules ωB97M-V (7%) and CCSD(T) (5%) met our marks. The highest step of one atom's removal didn't predict the measured activation energies of eight whole etches of Si and SiO₂, and missed our mark. Three of those, all by halogens or their atoms, had a stage for which no path to a stable product was found, and the other five were off by 0.8 eV on average (about 80%). These checks, and any counts of repeated searches, are from calculations in our DFT code, another code. The quickest 26 of 28 steps that were searched afresh in both codes had the same sort of outcome, though in one a search found only a part of the path. Their r²SCAN+rVV10 barriers and other energies differed by a mean 0.018 eV (under 2%), and by at most 0.05 eV but for two reaction energies (0.13 and 0.28 eV), whose searches probably found different products. The other 2 weren't compared. RPBE has no dispersion term, so can put a state that dispersion binds, as it does a large adsorbed molecule, far too high. The methods' agreement is therefore also counted without it. A value “on a cluster” is a hybrid's on the slab, corrected to the named method on a cluster that is cut from it, and so isn't independent of that hybrid's."}, {"for": ["Ge(100)-(2×1), with one H on each dimer atom; site 1; (*Ge)₂(*GeH)GeI; bond to *GeH (a dimer bond)", "Ge(100)-(2×1), with one I on each dimer atom; site 1; (*Ge)₂(*GeI)GeI; bond to *Ge (a back bond)", "Ge(110), with one H on each top Ge atom; site 1; (*Ge)(*GeH)₂GeI; bond to *GeH (a chain bond)", "Si(100)-(2×1), with one H on each dimer atom; site 1; (*Si)₂(*SiH)SiI; bond to *SiH (a dimer bond)"], "about": "Plane-wave PAW DFT on slabs in VASP 6.6.1, with no zero-point terms. A learned potential proposed the structures, r²SCAN+rVV10 converged them, and any other method is a single point on those. Where 17 saddles from the same search were set against experiments, mostly for small molecules on silicon and metals, r²SCAN+rVV10's energy from the gas was off by 0.38 eV on average (70% of their mean size), and too low in 16. Against seven measured activation energies of eliminations from silanes, halodisilanes and germanes in the gas, r²SCAN+rVV10 with zero-point terms was off by 0.18 eV on average (8%), and missed our mark on the changes between like reactions (0.28 eV off, or about 100% of their mean size). On those molecules ωB97M-V (7%) and CCSD(T) (5%) met our marks. The highest step of one atom's removal didn't predict the measured activation energies of eight whole etches of Si and SiO₂, and missed our mark. Three of those, all by halogens or their atoms, had a stage for which no path to a stable product was found, and the other five were off by 0.8 eV on average (about 80%). These checks, and any counts of repeated searches, are from calculations in our DFT code, another code. The quickest 26 of 28 steps that were searched afresh in both codes had the same sort of outcome, though in one a search found only a part of the path. Their r²SCAN+rVV10 barriers and other energies differed by a mean 0.018 eV (under 2%), and by at most 0.05 eV but for two reaction energies (0.13 and 0.28 eV), whose searches probably found different products. The other 2 weren't compared. RPBE has no dispersion term, so can put a state that dispersion binds, as it does a large adsorbed molecule, far too high. The methods' agreement is therefore also counted without it."}], "members": [{"member": "Ge(100)-(2×1), with one H on each dimer atom; site 1; (*Ge)₂(*GeH)GeI; bond to *Ge (a back bond)", "r²SCAN+rVV10": 0.97, "HSE06-D3(BJ)": 0.93, "rev-vdW-DF2": 0.83, "RPBE": 1.58, "ωB97M-V on a cluster": 1.09}, {"member": "Ge(100)-(2×1), with one H on each dimer atom; site 1; (*Ge)₂(*GeH)GeI; bond to *GeH (a dimer bond)", "note": "No path was found."}, {"member": "Ge(100)-(2×1), with one I on each dimer atom; site 1; (*Ge)₂(*GeI)GeI; bond to *Ge (a back bond)", "note": "Its own record lists a doubt. Its highest saddle adds the acid across the bond the other way round, and the H and the halogen then change places. ", "r²SCAN+rVV10": 1.93, "HSE06-D3(BJ)": 1.69, "rev-vdW-DF2": 1.57, "RPBE": 2.81}, {"member": "Ge(100)-(2×1), with one I on each dimer atom; site 1; (*Ge)₂(*GeI)GeI; bond to *GeI (a dimer bond)", "r²SCAN+rVV10": 2.17, "HSE06-D3(BJ)": 2.03, "rev-vdW-DF2": 1.72, "RPBE": 2.97, "ωB97M-V on a cluster": 2.42}, {"member": "Ge(110), with one H on each top Ge atom; site 1; (*Ge)(*GeH)₂GeI; bond to *Ge (a back bond)", "note": "Its own record lists a doubt.", "r²SCAN+rVV10": 1.75, "HSE06-D3(BJ)": 1.65, "rev-vdW-DF2": 1.42, "RPBE": 2.02, "ωB97M-V on a cluster": 1.96}, {"member": "Ge(110), with one H on each top Ge atom; site 1; (*Ge)(*GeH)₂GeI; bond to *GeH (a chain bond)", "note": "No path was found."}, {"member": "Si(100)-(2×1), with one H on each dimer atom; site 1; (*Si)₂(*SiH)SiI; bond to *Si (a back bond)", "note": "Its own record lists a doubt. ", "r²SCAN+rVV10": 1.06, "HSE06-D3(BJ)": 0.95, "rev-vdW-DF2": 0.9, "RPBE": 1.72, "ωB97M-V on a cluster": 1.07}, {"member": "Si(100)-(2×1), with one H on each dimer atom; site 1; (*Si)₂(*SiH)SiI; bond to *SiH (a dimer bond)", "note": "No path was found."}, {"member": "Si(100)-(2×1), with one I on each dimer atom; site 1; (*Si)₂(*SiI)SiI; bond to *Si (a back bond)", "note": "Its own record lists a doubt. Its layer is crowded, and the value includes that strain or its relief.", "r²SCAN+rVV10": 2.8, "HSE06-D3(BJ)": 2.5, "rev-vdW-DF2": 2.38, "RPBE": 3.6, "ωB97M-V on a cluster": 2.8}, {"member": "Si(110), with one H on each top Si atom; site 1; (*Si)(*SiH)₂SiI; bond to *Si (a back bond)", "r²SCAN+rVV10": 2.32, "CCSD(T) on a cluster": 2.54, "HSE06-D3(BJ)": 2.24, "rev-vdW-DF2": 2.05, "RPBE": 2.68, "ωB97M-V on a cluster": 2.64}, {"member": "Si(110), with one H on each top Si atom; site 1; (*Si)(*SiH)₂SiI; bond to *SiH (a chain bond)", "note": "The path rises with no saddle."}, {"member": "Si(111), with one H on each top Si atom; site 1; (*Si)₃SiI; bond to *Si (a back bond)", "r²SCAN+rVV10": 1.92, "CCSD(T) on a cluster": 2.06, "HSE06-D3(BJ)": 1.87, "rev-vdW-DF2": 1.74, "RPBE": 2.39, "ωB97M-V on a cluster": 1.9}], "agreement": {"margin": 0.03, "all methods but RPBE and ωB97M-V on a cluster and CCSD(T) on a cluster": {"on_each_member's_sign": {"agree": 8, "disagree": 0}, "on_each_pair's_order": {"agree": 25, "disagree": 0, "too_close_to_tell": 3}}, "all methods": {"on_each_member's_sign": {"agree": 8, "disagree": 0}, "on_each_pair's_order": {"agree": 22, "disagree": 4, "too_close_to_tell": 2}}, "HSE06-D3(BJ) against r²SCAN+rVV10": {"on_each_member's_sign": {"agree": 8, "disagree": 0}, "on_each_pair's_order": {"agree": 26, "disagree": 0, "too_close_to_tell": 2}, "mean_difference": -0.132, "mean_absolute_difference_as_percent_of_the_mean_size": 7.1, "mean_absolute_difference_in_changes_between_members_as_percent_of_their_mean_size": 14.5}, "rev-vdW-DF2 against r²SCAN+rVV10": {"on_each_member's_sign": {"agree": 8, "disagree": 0}, "on_each_pair's_order": {"agree": 26, "disagree": 0, "too_close_to_tell": 2}, "mean_difference": -0.289, "mean_absolute_difference_as_percent_of_the_mean_size": 15.5, "mean_absolute_difference_in_changes_between_members_as_percent_of_their_mean_size": 20.0}, "RPBE against r²SCAN+rVV10": {"on_each_member's_sign": {"agree": 8, "disagree": 0}, "on_each_pair's_order": {"agree": 25, "disagree": 2, "too_close_to_tell": 1}, "mean_difference": 0.606, "mean_absolute_difference_as_percent_of_the_mean_size": 32.5, "mean_absolute_difference_in_changes_between_members_as_percent_of_their_mean_size": 36.8}, "ωB97M-V on a cluster against r²SCAN+rVV10": {"on_each_member's_sign": {"agree": 7, "disagree": 0}, "on_each_pair's_order": {"agree": 19, "disagree": 1, "too_close_to_tell": 1}, "mean_difference": 0.127, "mean_absolute_difference_as_percent_of_the_mean_size": 7.2, "mean_absolute_difference_in_changes_between_members_as_percent_of_their_mean_size": 20.4}, "CCSD(T) on a cluster against r²SCAN+rVV10": {"on_each_member's_sign": {"agree": 2, "disagree": 0}, "on_each_pair's_order": {"agree": 1, "disagree": 0}, "mean_difference": 0.18, "mean_absolute_difference_as_percent_of_the_mean_size": 8.5, "mean_absolute_difference_in_changes_between_members_as_percent_of_their_mean_size": 20.0}}}, {"quantity": "the adsorption energy, in eV", "methods_and_checks": [{"for": ["Ge(100)-(2×1), with one H on each dimer atom; site 1; (*Ge)₂(*GeH)GeI; bond to *Ge (a back bond)", "Ge(100)-(2×1), with one I on each dimer atom; site 1; (*Ge)₂(*GeI)GeI; bond to *GeI (a dimer bond)", "Ge(110), with one H on each top Ge atom; site 1; (*Ge)(*GeH)₂GeI; bond to *Ge (a back bond)", "Si(100)-(2×1), with one H on each dimer atom; site 1; (*Si)₂(*SiH)SiI; bond to *Si (a back bond)", "Si(100)-(2×1), with one I on each dimer atom; site 1; (*Si)₂(*SiI)SiI; bond to *Si (a back bond)", "Si(110), with one H on each top Si atom; site 1; (*Si)(*SiH)₂SiI; bond to *Si (a back bond)", "Si(110), with one H on each top Si atom; site 1; (*Si)(*SiH)₂SiI; bond to *SiH (a chain bond)", "Si(111), with one H on each top Si atom; site 1; (*Si)₃SiI; bond to *Si (a back bond)"], "about": "Plane-wave PAW DFT on slabs in VASP 6.6.1, with no zero-point terms. A learned potential proposed the structures, r²SCAN+rVV10 converged them, and any other method is a single point on those. Where 17 saddles from the same search were set against experiments, mostly for small molecules on silicon and metals, r²SCAN+rVV10's energy from the gas was off by 0.38 eV on average (70% of their mean size), and too low in 16. Against seven measured activation energies of eliminations from silanes, halodisilanes and germanes in the gas, r²SCAN+rVV10 with zero-point terms was off by 0.18 eV on average (8%), and missed our mark on the changes between like reactions (0.28 eV off, or about 100% of their mean size). On those molecules ωB97M-V (7%) and CCSD(T) (5%) met our marks. The highest step of one atom's removal didn't predict the measured activation energies of eight whole etches of Si and SiO₂, and missed our mark. Three of those, all by halogens or their atoms, had a stage for which no path to a stable product was found, and the other five were off by 0.8 eV on average (about 80%). These checks, and any counts of repeated searches, are from calculations in our DFT code, another code. The quickest 26 of 28 steps that were searched afresh in both codes had the same sort of outcome, though in one a search found only a part of the path. Their r²SCAN+rVV10 barriers and other energies differed by a mean 0.018 eV (under 2%), and by at most 0.05 eV but for two reaction energies (0.13 and 0.28 eV), whose searches probably found different products. The other 2 weren't compared. RPBE has no dispersion term, so can put a state that dispersion binds, as it does a large adsorbed molecule, far too high. The methods' agreement is therefore also counted without it. A value “on a cluster” is a hybrid's on the slab, corrected to the named method on a cluster that is cut from it, and so isn't independent of that hybrid's."}, {"for": ["Ge(100)-(2×1), with one H on each dimer atom; site 1; (*Ge)₂(*GeH)GeI; bond to *GeH (a dimer bond)", "Ge(100)-(2×1), with one I on each dimer atom; site 1; (*Ge)₂(*GeI)GeI; bond to *Ge (a back bond)", "Ge(110), with one H on each top Ge atom; site 1; (*Ge)(*GeH)₂GeI; bond to *GeH (a chain bond)"], "about": "Plane-wave PAW DFT on slabs in VASP 6.6.1, with no zero-point terms. A learned potential proposed the structures, r²SCAN+rVV10 converged them, and any other method is a single point on those. Where 17 saddles from the same search were set against experiments, mostly for small molecules on silicon and metals, r²SCAN+rVV10's energy from the gas was off by 0.38 eV on average (70% of their mean size), and too low in 16. Against seven measured activation energies of eliminations from silanes, halodisilanes and germanes in the gas, r²SCAN+rVV10 with zero-point terms was off by 0.18 eV on average (8%), and missed our mark on the changes between like reactions (0.28 eV off, or about 100% of their mean size). On those molecules ωB97M-V (7%) and CCSD(T) (5%) met our marks. The highest step of one atom's removal didn't predict the measured activation energies of eight whole etches of Si and SiO₂, and missed our mark. Three of those, all by halogens or their atoms, had a stage for which no path to a stable product was found, and the other five were off by 0.8 eV on average (about 80%). These checks, and any counts of repeated searches, are from calculations in our DFT code, another code. The quickest 26 of 28 steps that were searched afresh in both codes had the same sort of outcome, though in one a search found only a part of the path. Their r²SCAN+rVV10 barriers and other energies differed by a mean 0.018 eV (under 2%), and by at most 0.05 eV but for two reaction energies (0.13 and 0.28 eV), whose searches probably found different products. The other 2 weren't compared. RPBE has no dispersion term, so can put a state that dispersion binds, as it does a large adsorbed molecule, far too high. The methods' agreement is therefore also counted without it."}], "members": [{"member": "Ge(100)-(2×1), with one H on each dimer atom; site 1; (*Ge)₂(*GeH)GeI; bond to *Ge (a back bond)", "r²SCAN+rVV10": -0.2, "HSE06-D3(BJ)": -0.3, "rev-vdW-DF2": -0.24, "RPBE": 0.0, "ωB97M-V on a cluster": -0.23}, {"member": "Ge(100)-(2×1), with one H on each dimer atom; site 1; (*Ge)₂(*GeH)GeI; bond to *GeH (a dimer bond)", "r²SCAN+rVV10": -0.22, "HSE06-D3(BJ)": -0.32, "rev-vdW-DF2": -0.24, "RPBE": 0.04}, {"member": "Ge(100)-(2×1), with one I on each dimer atom; site 1; (*Ge)₂(*GeI)GeI; bond to *Ge (a back bond)", "note": "Its own record lists a doubt.", "r²SCAN+rVV10": -0.23, "HSE06-D3(BJ)": -0.3, "rev-vdW-DF2": -0.22, "RPBE": 0.11}, {"member": "Ge(100)-(2×1), with one I on each dimer atom; site 1; (*Ge)₂(*GeI)GeI; bond to *GeI (a dimer bond)", "r²SCAN+rVV10": -0.22, "HSE06-D3(BJ)": -0.29, "rev-vdW-DF2": -0.23, "RPBE": 0.04, "ωB97M-V on a cluster": -0.24}, {"member": "Ge(110), with one H on each top Ge atom; site 1; (*Ge)(*GeH)₂GeI; bond to *Ge (a back bond)", "note": "Its own record lists a doubt.", "r²SCAN+rVV10": -0.2, "HSE06-D3(BJ)": -0.27, "rev-vdW-DF2": -0.23, "RPBE": 0.05, "ωB97M-V on a cluster": -0.24}, {"member": "Ge(110), with one H on each top Ge atom; site 1; (*Ge)(*GeH)₂GeI; bond to *GeH (a chain bond)", "r²SCAN+rVV10": -0.24, "HSE06-D3(BJ)": -0.34, "rev-vdW-DF2": -0.27, "RPBE": 0.01}, {"member": "Si(100)-(2×1), with one H on each dimer atom; site 1; (*Si)₂(*SiH)SiI; bond to *Si (a back bond)", "note": "Its own record lists a doubt.", "r²SCAN+rVV10": -0.18, "HSE06-D3(BJ)": -0.28, "rev-vdW-DF2": -0.21, "RPBE": 0.03, "ωB97M-V on a cluster": -0.21}, {"member": "Si(100)-(2×1), with one I on each dimer atom; site 1; (*Si)₂(*SiI)SiI; bond to *Si (a back bond)", "note": "Its own record lists a doubt. Its layer is crowded, and the value includes that strain or its relief.", "r²SCAN+rVV10": -0.23, "HSE06-D3(BJ)": -0.3, "rev-vdW-DF2": -0.24, "RPBE": 0.03, "ωB97M-V on a cluster": -0.24}, {"member": "Si(110), with one H on each top Si atom; site 1; (*Si)(*SiH)₂SiI; bond to *Si (a back bond)", "r²SCAN+rVV10": -0.2, "CCSD(T) on a cluster": -0.23, "HSE06-D3(BJ)": -0.27, "rev-vdW-DF2": -0.22, "RPBE": 0.08, "ωB97M-V on a cluster": -0.22}, {"member": "Si(110), with one H on each top Si atom; site 1; (*Si)(*SiH)₂SiI; bond to *SiH (a chain bond)", "r²SCAN+rVV10": -0.21, "CCSD(T) on a cluster": -0.23, "HSE06-D3(BJ)": -0.31, "rev-vdW-DF2": -0.24, "RPBE": 0.03, "ωB97M-V on a cluster": -0.23}, {"member": "Si(111), with one H on each top Si atom; site 1; (*Si)₃SiI; bond to *Si (a back bond)", "r²SCAN+rVV10": -0.2, "CCSD(T) on a cluster": -0.23, "HSE06-D3(BJ)": -0.31, "rev-vdW-DF2": -0.23, "RPBE": 0.06, "ωB97M-V on a cluster": -0.24}], "agreement": {"margin": 0.03, "all methods but RPBE and ωB97M-V on a cluster and CCSD(T) on a cluster": {"on_each_member's_sign": {"agree": 11, "disagree": 0}, "on_each_pair's_order": {"agree": 3, "disagree": 0, "too_close_to_tell": 52}}, "all methods": {"on_each_member's_sign": {"agree": 0, "disagree": 6, "too_close_to_tell": 5}, "on_each_pair's_order": {"agree": 2, "disagree": 1, "too_close_to_tell": 52}}, "HSE06-D3(BJ) against r²SCAN+rVV10": {"on_each_member's_sign": {"agree": 11, "disagree": 0}, "on_each_pair's_order": {"agree": 5, "disagree": 0, "too_close_to_tell": 50}, "mean_difference": -0.0873, "mean_absolute_difference_as_percent_of_the_mean_size": 41.2, "mean_absolute_difference_in_changes_between_members_as_percent_of_their_mean_size": null}, "rev-vdW-DF2 against r²SCAN+rVV10": {"on_each_member's_sign": {"agree": 11, "disagree": 0}, "on_each_pair's_order": {"agree": 4, "disagree": 0, "too_close_to_tell": 51}, "mean_difference": -0.0218, "mean_absolute_difference_as_percent_of_the_mean_size": 11.2, "mean_absolute_difference_in_changes_between_members_as_percent_of_their_mean_size": null}, "RPBE against r²SCAN+rVV10": {"on_each_member's_sign": {"agree": 0, "disagree": 6, "too_close_to_tell": 5}, "on_each_pair's_order": {"agree": 3, "disagree": 1, "too_close_to_tell": 51}, "mean_difference": 0.255, "mean_absolute_difference_as_percent_of_the_mean_size": 120.6, "mean_absolute_difference_in_changes_between_members_as_percent_of_their_mean_size": null}, "ωB97M-V on a cluster against r²SCAN+rVV10": {"on_each_member's_sign": {"agree": 8, "disagree": 0}, "on_each_pair's_order": {"agree": 0, "disagree": 0, "too_close_to_tell": 28}, "mean_difference": -0.0262, "mean_absolute_difference_as_percent_of_the_mean_size": 12.8, "mean_absolute_difference_in_changes_between_members_as_percent_of_their_mean_size": null}, "CCSD(T) on a cluster against r²SCAN+rVV10": {"on_each_member's_sign": {"agree": 3, "disagree": 0}, "on_each_pair's_order": {"agree": 0, "disagree": 0, "too_close_to_tell": 3}, "mean_difference": -0.0267, "mean_absolute_difference_as_percent_of_the_mean_size": 13.1, "mean_absolute_difference_in_changes_between_members_as_percent_of_their_mean_size": null}}}, {"quantity": "the reaction energy, in eV", "methods_and_checks": [{"for": ["Ge(100)-(2×1), with one H on each dimer atom; site 1; (*Ge)₂(*GeH)GeI; bond to *Ge (a back bond)", "Ge(100)-(2×1), with one I on each dimer atom; site 1; (*Ge)₂(*GeI)GeI; bond to *GeI (a dimer bond)", "Ge(110), with one H on each top Ge atom; site 1; (*Ge)(*GeH)₂GeI; bond to *Ge (a back bond)", "Si(100)-(2×1), with one H on each dimer atom; site 1; (*Si)₂(*SiH)SiI; bond to *Si (a back bond)", "Si(100)-(2×1), with one I on each dimer atom; site 1; (*Si)₂(*SiI)SiI; bond to *Si (a back bond)", "Si(110), with one H on each top Si atom; site 1; (*Si)(*SiH)₂SiI; bond to *Si (a back bond)", "Si(110), with one H on each top Si atom; site 1; (*Si)(*SiH)₂SiI; bond to *SiH (a chain bond)", "Si(111), with one H on each top Si atom; site 1; (*Si)₃SiI; bond to *Si (a back bond)"], "about": "Plane-wave PAW DFT on slabs in VASP 6.6.1, with no zero-point terms. A learned potential proposed the structures, r²SCAN+rVV10 converged them, and any other method is a single point on those. Where 17 saddles from the same search were set against experiments, mostly for small molecules on silicon and metals, r²SCAN+rVV10's energy from the gas was off by 0.38 eV on average (70% of their mean size), and too low in 16. Against seven measured activation energies of eliminations from silanes, halodisilanes and germanes in the gas, r²SCAN+rVV10 with zero-point terms was off by 0.18 eV on average (8%), and missed our mark on the changes between like reactions (0.28 eV off, or about 100% of their mean size). On those molecules ωB97M-V (7%) and CCSD(T) (5%) met our marks. The highest step of one atom's removal didn't predict the measured activation energies of eight whole etches of Si and SiO₂, and missed our mark. Three of those, all by halogens or their atoms, had a stage for which no path to a stable product was found, and the other five were off by 0.8 eV on average (about 80%). These checks, and any counts of repeated searches, are from calculations in our DFT code, another code. The quickest 26 of 28 steps that were searched afresh in both codes had the same sort of outcome, though in one a search found only a part of the path. Their r²SCAN+rVV10 barriers and other energies differed by a mean 0.018 eV (under 2%), and by at most 0.05 eV but for two reaction energies (0.13 and 0.28 eV), whose searches probably found different products. The other 2 weren't compared. RPBE has no dispersion term, so can put a state that dispersion binds, as it does a large adsorbed molecule, far too high. The methods' agreement is therefore also counted without it. A value “on a cluster” is a hybrid's on the slab, corrected to the named method on a cluster that is cut from it, and so isn't independent of that hybrid's."}, {"for": ["Ge(100)-(2×1), with one H on each dimer atom; site 1; (*Ge)₂(*GeH)GeI; bond to *GeH (a dimer bond)", "Ge(100)-(2×1), with one I on each dimer atom; site 1; (*Ge)₂(*GeI)GeI; bond to *Ge (a back bond)", "Ge(110), with one H on each top Ge atom; site 1; (*Ge)(*GeH)₂GeI; bond to *GeH (a chain bond)", "Si(100)-(2×1), with one H on each dimer atom; site 1; (*Si)₂(*SiH)SiI; bond to *SiH (a dimer bond)"], "about": "Plane-wave PAW DFT on slabs in VASP 6.6.1, with no zero-point terms. A learned potential proposed the structures, r²SCAN+rVV10 converged them, and any other method is a single point on those. Where 17 saddles from the same search were set against experiments, mostly for small molecules on silicon and metals, r²SCAN+rVV10's energy from the gas was off by 0.38 eV on average (70% of their mean size), and too low in 16. Against seven measured activation energies of eliminations from silanes, halodisilanes and germanes in the gas, r²SCAN+rVV10 with zero-point terms was off by 0.18 eV on average (8%), and missed our mark on the changes between like reactions (0.28 eV off, or about 100% of their mean size). On those molecules ωB97M-V (7%) and CCSD(T) (5%) met our marks. The highest step of one atom's removal didn't predict the measured activation energies of eight whole etches of Si and SiO₂, and missed our mark. Three of those, all by halogens or their atoms, had a stage for which no path to a stable product was found, and the other five were off by 0.8 eV on average (about 80%). These checks, and any counts of repeated searches, are from calculations in our DFT code, another code. The quickest 26 of 28 steps that were searched afresh in both codes had the same sort of outcome, though in one a search found only a part of the path. Their r²SCAN+rVV10 barriers and other energies differed by a mean 0.018 eV (under 2%), and by at most 0.05 eV but for two reaction energies (0.13 and 0.28 eV), whose searches probably found different products. The other 2 weren't compared. RPBE has no dispersion term, so can put a state that dispersion binds, as it does a large adsorbed molecule, far too high. The methods' agreement is therefore also counted without it."}], "members": [{"member": "Ge(100)-(2×1), with one H on each dimer atom; site 1; (*Ge)₂(*GeH)GeI; bond to *Ge (a back bond)", "r²SCAN+rVV10": 0.12, "HSE06-D3(BJ)": 0.02, "rev-vdW-DF2": 0.05, "RPBE": 0.67, "ωB97M-V on a cluster": 0.1}, {"member": "Ge(100)-(2×1), with one H on each dimer atom; site 1; (*Ge)₂(*GeH)GeI; bond to *GeH (a dimer bond)", "r²SCAN+rVV10": -0.21, "HSE06-D3(BJ)": -0.42, "rev-vdW-DF2": -0.26, "RPBE": 0.62}, {"member": "Ge(100)-(2×1), with one I on each dimer atom; site 1; (*Ge)₂(*GeI)GeI; bond to *Ge (a back bond)", "note": "Its own record lists a doubt. It's to the lowest product found. The path's own is +1.08 eV in r²SCAN+rVV10.", "r²SCAN+rVV10": 0.92, "HSE06-D3(BJ)": 0.69, "rev-vdW-DF2": 0.64, "RPBE": 1.84}, {"member": "Ge(100)-(2×1), with one I on each dimer atom; site 1; (*Ge)₂(*GeI)GeI; bond to *GeI (a dimer bond)", "note": "It's to the lowest product found. The path's own is +1.14 eV in r²SCAN+rVV10. ", "r²SCAN+rVV10": 0.9, "HSE06-D3(BJ)": 0.55, "rev-vdW-DF2": 0.65, "RPBE": 2.01}, {"member": "Ge(110), with one H on each top Ge atom; site 1; (*Ge)(*GeH)₂GeI; bond to *Ge (a back bond)", "note": "Its own record lists a doubt.", "r²SCAN+rVV10": -0.23, "HSE06-D3(BJ)": -0.28, "rev-vdW-DF2": -0.3, "RPBE": 0.09, "ωB97M-V on a cluster": -0.26}, {"member": "Ge(110), with one H on each top Ge atom; site 1; (*Ge)(*GeH)₂GeI; bond to *GeH (a chain bond)", "r²SCAN+rVV10": 1.31, "HSE06-D3(BJ)": 1.18, "rev-vdW-DF2": 1.14, "RPBE": 1.76}, {"member": "Si(100)-(2×1), with one H on each dimer atom; site 1; (*Si)₂(*SiH)SiI; bond to *Si (a back bond)", "note": "Its own record lists a doubt.", "r²SCAN+rVV10": 0.12, "HSE06-D3(BJ)": 0.0, "rev-vdW-DF2": 0.05, "RPBE": 0.73, "ωB97M-V on a cluster": 0.0}, {"member": "Si(100)-(2×1), with one H on each dimer atom; site 1; (*Si)₂(*SiH)SiI; bond to *SiH (a dimer bond)", "note": "Its own record lists a doubt.", "r²SCAN+rVV10": -0.15, "HSE06-D3(BJ)": -0.41, "rev-vdW-DF2": -0.21, "RPBE": 0.72}, {"member": "Si(100)-(2×1), with one I on each dimer atom; site 1; (*Si)₂(*SiI)SiI; bond to *Si (a back bond)", "note": "Its own record lists a doubt. Its layer is crowded, and the value includes that strain or its relief.", "r²SCAN+rVV10": 1.43, "HSE06-D3(BJ)": 1.08, "rev-vdW-DF2": 1.14, "RPBE": 2.35, "ωB97M-V on a cluster": 1.08}, {"member": "Si(110), with one H on each top Si atom; site 1; (*Si)(*SiH)₂SiI; bond to *Si (a back bond)", "r²SCAN+rVV10": -0.3, "CCSD(T) on a cluster": -0.29, "HSE06-D3(BJ)": -0.34, "rev-vdW-DF2": -0.33, "RPBE": 0.13, "ωB97M-V on a cluster": -0.39}, {"member": "Si(110), with one H on each top Si atom; site 1; (*Si)(*SiH)₂SiI; bond to *SiH (a chain bond)", "note": "It's to the lowest product found, which is at another bond or site than the path. The path's own is +1.71 eV in r²SCAN+rVV10.", "r²SCAN+rVV10": 1.53, "HSE06-D3(BJ)": 1.35, "rev-vdW-DF2": 1.34, "RPBE": 2.02}, {"member": "Si(111), with one H on each top Si atom; site 1; (*Si)₃SiI; bond to *Si (a back bond)", "r²SCAN+rVV10": 0.76, "CCSD(T) on a cluster": 0.71, "HSE06-D3(BJ)": 0.59, "rev-vdW-DF2": 0.62, "RPBE": 1.33, "ωB97M-V on a cluster": 0.59}], "agreement": {"margin": 0.03, "all methods but RPBE and ωB97M-V on a cluster and CCSD(T) on a cluster": {"on_each_member's_sign": {"agree": 10, "disagree": 0, "too_close_to_tell": 2}, "on_each_pair's_order": {"agree": 55, "disagree": 6, "too_close_to_tell": 5}}, "all methods": {"on_each_member's_sign": {"agree": 6, "disagree": 4, "too_close_to_tell": 2}, "on_each_pair's_order": {"agree": 49, "disagree": 13, "too_close_to_tell": 4}}, "HSE06-D3(BJ) against r²SCAN+rVV10": {"on_each_member's_sign": {"agree": 10, "disagree": 0, "too_close_to_tell": 2}, "on_each_pair's_order": {"agree": 57, "disagree": 5, "too_close_to_tell": 4}, "mean_difference": -0.182, "mean_absolute_difference_as_percent_of_the_mean_size": 27.4, "mean_absolute_difference_in_changes_between_members_as_percent_of_their_mean_size": 14.9}, "rev-vdW-DF2 against r²SCAN+rVV10": {"on_each_member's_sign": {"agree": 12, "disagree": 0}, "on_each_pair's_order": {"agree": 59, "disagree": 0, "too_close_to_tell": 7}, "mean_difference": -0.139, "mean_absolute_difference_as_percent_of_the_mean_size": 20.9, "mean_absolute_difference_in_changes_between_members_as_percent_of_their_mean_size": 13.4}, "RPBE against r²SCAN+rVV10": {"on_each_member's_sign": {"agree": 8, "disagree": 4}, "on_each_pair's_order": {"agree": 56, "disagree": 5, "too_close_to_tell": 5}, "mean_difference": 0.672, "mean_absolute_difference_as_percent_of_the_mean_size": 101.1, "mean_absolute_difference_in_changes_between_members_as_percent_of_their_mean_size": 35.5}, "ωB97M-V on a cluster against r²SCAN+rVV10": {"on_each_member's_sign": {"agree": 5, "disagree": 0, "too_close_to_tell": 1}, "on_each_pair's_order": {"agree": 14, "disagree": 0, "too_close_to_tell": 1}, "mean_difference": -0.13, "mean_absolute_difference_as_percent_of_the_mean_size": 26.4, "mean_absolute_difference_in_changes_between_members_as_percent_of_their_mean_size": 18.1}, "CCSD(T) on a cluster against r²SCAN+rVV10": {"on_each_member's_sign": {"agree": 2, "disagree": 0}, "on_each_pair's_order": {"agree": 1, "disagree": 0}, "mean_difference": -0.02, "mean_absolute_difference_as_percent_of_the_mean_size": 5.7, "mean_absolute_difference_in_changes_between_members_as_percent_of_their_mean_size": 5.7}}}]}